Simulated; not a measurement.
{"formula": "K2Ca(CO3)2", "space_group": "R-3m", "property": "the elastic constants, and the bulk, shear and Young's moduli", "method": {"name": "small strains, starting from the crystal as relaxed in r²SCAN", "program": "VASP 6.6.1", "run_in": "r²SCAN", "as_run": ["VASP strained the relaxed crystal, in r²SCAN."], "by_quantity": ["bulk modulus: r²SCAN, Hill's mean"], "in_general": "The cell is strained slightly along each independent direction, its atoms are relaxed, and the elastic constants are read from the stresses, in the ground state's own method and magnetic order. The moduli are Hill's means for a dense polycrystal at 0 K. They say how a perfect crystal gives at first, and nothing of when it yields or breaks. Our DFT code, VASP or ABINIT gives the forces and stresses, and our own scripts fit the constants to them. Outside our DFT code they also relax the atoms, and they correct VASP's stress for its cutoff."}, "notes": ["VASP strained the relaxed crystal, in r²SCAN."], "caution": "Some of these results are doubtful; see the notes after them.", "structure": {"cell": {"a": 5.38, "c": 17.982}, "sites": [["K", "6c", 0, 0, 0.2089], ["Ca", "3a", 0, 0, 0], ["C", "6c", 0, 0, 0.4124], ["O", "18h", 0.1383, 0.8617, 0.5871]], "relaxed_in": "r²SCAN", "starting_structure": "a measured one from the Crystallography Open Database"}, "values": {"bulk_modulus_in_GPa": 53, "shear_modulus_in_GPa": 24, "Young's_modulus_in_GPa": 63}, "notes_on_the_results": {"notes": ["Elastic constants in GPa (atoms relaxed under strains of about 1%, x along a and y in the plane of a and b): C₁₁ = 130, C₁₂ = 41.1, C₁₃ = 32.5, C₃₃ = 54.4, C₄₄ = 14.0, C₁₄ = −5.1.", "A polycrystal, by Hill's mean: bulk modulus 53.2 GPa, shear modulus 24.3 GPa, Young's modulus 63.4 GPa, Poisson's ratio 0.30. The crystal is so anisotropic that the mean is only a rough guide, since Reuss's and Voigt's bounds put the shear modulus between 20.4 and 28.3 GPa."]}, "run_times": {"this_calculation": ["The learned potential PET-OMat, finite-difference Hessian to precondition DFT's relaxation, 5 runs (11 atoms): 12 to 14 s each on 4 vCPUs (AMD EPYC), summing to 63 s.", "VASP, r²SCAN relaxation in a fixed cell for the elastic constants, 5 runs (11 atoms, 196 k-points): from 82 s (2 steps) to 6.0 min (4 steps) on 16 vCPUs (AMD EPYC), summing to 22 min.", "Together these used 5.8 vCPU-hours."]}}